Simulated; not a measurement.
{"formula": "Ca3Ni7Cu2", "space_group": "R-3m", "property": "magnetic ordering temperature, exchange couplings and magnons", "method": {"name": "r²SCAN linear response, with a classical Monte Carlo", "program": "The DFT code and UppASD 6.0.2"}, "notes": ["The spins are turned slightly, with all the electrons free to relax, and the energy is mapped on E = −Σ J e·e over pairs of unit vectors, so a positive J favours parallel spins.", "The Curie–Weiss temperature is much rougher than an ordering temperature, and can have the wrong sign where couplings compete.", "A coupling's neighbours are the number of such pairs that an atom of its first site has, on average.", "An element's sites are numbered as they come in the structure."], "caution": "Some of these results are doubtful; see the notes after them.", "values": {"curie_temperature_K": 83, "mean_field_temperature_K": 117, "curie_weiss_temperature_K": 116, "model_keeps_the_order": true, "magnon_bandwidth_meV": 400, "mean_spins_with_what_they_induce_μB": {"Ni1": 0.29, "Ni2": 0.22}, "chief_couplings": [{"pair": "Ni2–Ni2", "distance_Å": 2.48, "neighbours": 2, "J_meV": 1.92}, {"pair": "Ni2–Ni2", "distance_Å": 2.5, "neighbours": 2, "J_meV": 3.96}, {"pair": "Ni2–Ni2", "distance_Å": 3.97, "neighbours": 1, "J_meV": -0.14}, {"pair": "Ni2–Ni2", "distance_Å": 4.31, "neighbours": 6, "J_meV": 0.59}, {"pair": "Ni2–Ni2", "distance_Å": 4.98, "neighbours": 9, "J_meV": {"from": -0.49, "to": 0.19}}, {"pair": "Ni1–Ni2", "distance_Å": 2.49, "neighbours": 6, "J_meV": 5.87}, {"pair": "Ni1–Ni2", "distance_Å": 4.32, "neighbours": 12, "J_meV": 0.85}, {"pair": "Ni1–Ni1", "distance_Å": 4.98, "neighbours": 6, "J_meV": 0.48}]}, "structure": {"cell": {"a": 4.978, "c": 24.117}, "sites": [["Ca", "3a", 0, 0, 0], ["Ca", "6c", 0, 0, 0.1404], ["Ni", "3b", 0, 0, 0.5], ["Ni", "18h", 0.166, 0.834, 0.4157], ["Cu", "6c", 0, 0, 0.3329]], "relaxed_in": "r²SCAN", "starting_structure": "a calculated one from the Open Quantum Materials Database"}, "ground_state": {"method": "r²SCAN", "program": "dft", "energy_above_hull_meV_per_atom": 0, "magnetic_order": "ferromagnetic", "kind_of_order_is_decided_in_this_method": false}, "notes_on_the_results": {"notes": ["In this calculation it is a metal.", "All of one atom's couplings add up to: Ni1 +48.5, Ni2 +25.4 meV. The model fades them out between 12 and 24 Å, and each sum is of the faded ones, though the chief couplings are given whole.", "In the model this order is stable against every small turn, so no spiral, canting or other order lies lower.", "Moments this small change their size as they turn, which the model leaves out, so the temperatures may be wrong by a factor of two or more.", "The magnons are from linear spin-wave theory without anisotropy, and the stiffness D of ħω = Dq² is 350 meV Å², the geometric mean of three principal values that run from 200 to 460. That is an exchange stiffness A of 1.3 pJ/m. But the long waves depend too much on distant couplings for that to be given as a value. The higher magnons would be broadened by the electrons' spin flips. The model holds these small moments at a fixed size, so its magnons may be far off.", "The response is on a k-mesh of 500 points, with a smearing of 0.1 eV.", "A metal's distant couplings converge slowly. In our test on 142 metals of up to 16 atoms, by the force theorem, a k-mesh 1.5 times as fine, with the couplings faded out by 36 Å, changed the mean-field temperature by a median 1%. It changed those stiffnesses and magnon speeds that we would give as values by a median 3%, and one in ten by over 14%, and it reversed the order's stability against small turns in 9 of the metals.", "The remaining notes are on the crystal's structure and ground state.", "The magnetic order is undecided, since the lowest states are too close to rank with confidence. DFT often gives a metal weak moments that the real one lacks, so this one's may not be real."]}, "run_times": {"this_property": ["r²SCAN single point (12 atoms, 108 k-points, spin-polarised, light settings): 13 s on 4 vCPUs (AMD EPYC).", "r²SCAN single point with exchange couplings (12 atoms, 500 k-points, spin-polarised): 9.2 min on 16 vCPUs (Intel Xeon).", "UppASD, classical Heisenberg Monte Carlo temperature scan with the model's ground state and spin waves (7 spins and 8,214 couplings per cell, supercells of some thousands of spins): 8.0 min on 4 vCPUs (Intel Xeon).", "Together these used 3.0 vCPU-hours."]}}